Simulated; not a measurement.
{"formula": "CeMgPd", "space_group": "P-62m", "property": "magnetic ground state among collinear orders", "method": {"name": "r²SCAN", "program": "dft", "known_error": "On compounds of Ce, Yb and the actinides in our tests, it told rightly whether a magnet has a net moment or is an antiferromagnet in 29 of 41, and gave moments to 30 of 43 that have no magnetic order."}, "notes": ["The moments are spins alone, and a site's is that within a sphere whose radius is about 0.4 of its atom's shortest bond.", "The polarisation is averaged over about 0.1 eV.", "r²SCAN leaves the 4f electron of trivalent Ce at the Fermi level, which can make an insulator a metal. A partly filled 4f shell has several states in r²SCAN, and a calculation can end in one that is up to 0.1 eV per atom above the lowest.", "r²SCAN can give a metal moments that are too large, or that the real one lacks, and can choose the wrong order.", "The moment on Ce is the spin alone, without the orbital moment, which opposes the spin and is usually larger."], "caution": "Some of these results are doubtful; see the notes after them.", "structure": {"cell": {"a": 7.712, "c": 4.069}, "sites": [["Ce", "3f", 0.4179, 0, 0], ["Mg", "3g", 0.7646, 0, 0.5], ["Pd", "1a", 0, 0, 0], ["Pd", "2d", "1/3", "2/3", 0.5]], "relaxed_in": "r²SCAN", "starting_structure": "a measured one from the Crystallography Open Database"}, "values": {"magnetic_order": "ferromagnetic", "kind_of_order_is_decided_in_this_method": false, "net_moment_μB_per_formula_unit": 1.25, "magnetisation_T": 0.21, "site_moments_μB": {"Ce": 1.04}, "spin_polarisation_at_fermi_level_percent": 22, "list_of_orders": null}, "ground_state": {"method": "r²SCAN", "program": "dft", "energy_above_hull_meV_per_atom": 0}, "notes_on_the_results": {"notes": ["The magnetic order is undecided, since the runs disagree on how the lowest states rank. One of them has a net moment of 0.4 μB per formula unit, and the values are for another.", "This is the lowest state found from nine collinear starts. With the two compared states relaxed and with the full k-points, the best other state lies 1.3 meV per Ce higher.", "The rougher runs and the final ones disagree by far more than their k-points explain, so they probably reached different fillings of the orbitals. So the differences from parallel spins in rougher runs aren't couplings of the spins, and the order is in doubt.", "Two rougher runs on one structure, from the same starting spins, ended 33 meV per atom apart, probably in different states of the electrons, so the differences between the crystal's magnetic orders are in doubt."]}}